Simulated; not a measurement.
{"formula": "ScMgRh2", "space_group": "P4/mmm", "property": "optical response and colour of a metal", "method": {"name": "r²SCAN", "program": "dft", "known_error": "In our tests on 21 metals, its reflectance near 633 nm missed the measured one by 4 percentage points in the median, but by 19 to 28 in copper, TiN and AuAl₂, and in an earlier test by 38 in VN."}, "notes": ["The spectrum is that of independent particles, without local fields or spin–orbit coupling. The free electrons' damping isn't calculated, but taken as 0.1 eV. The transitions between bands are smeared by 0.1 eV, and their lifetimes, which would smooth peaks and dips, are left out.", "A reflectance is a flat surface's at normal incidence, and the colour is that of its mirror reflection in daylight. They and ε are means over polarisations. The film is free-standing and has that mean ε, and the sunlight is AM1.5G. The sphere is far smaller than the wavelength, and a value for a range is a mean over photon energy.", "The lowest plasmon is taken as the first energy at which ε₁ rises through zero with an ε₂ under 2, or under 5 if that zero is sharp. The strongest peak of energy loss can lie far higher. Over 8 eV ε₁ often grazes zero, so the plasmon can be many eV wide, and another zero could have counted. Its energy hasn't been tested against measurement."], "values": {"unscreened_plasma_energy_of_free_electrons_eV": 5.6, "least_unscreened_plasma_energy_over_polarisations_eV": 5.47, "polarisation_of_plasmon_and_onset": "none, as they are those of the mean ε", "lowest_plasmon_eV": 9.51, "interband_onset_eV": null, "reflectance_percent": {"450 nm": 50, "550 nm": 54, "633 nm": 53, "650 nm": 52}, "permittivity_at_633_nm": {"ε1": -0.62, "ε2": 18}, "interband_ε2": {"0.5 eV": 24, "0.75 eV": 53, "1 eV": 25, "1.25 eV": 15, "1.5 eV": 17, "2 eV": 17, "3 eV": 8.7, "5 eV": 12}, "plasmonic_quality_−ε1/ε2_at_633_nm": 0.04, "colour_CIELAB": {"L*": 78, "a*": -1, "b*": 4, "C*": 4}, "sunlight_absorbed_by_an_opaque_piece_percent": 40, "daylight_through_a_10_nm_film_percent": 27, "width_of_hyperbolic_range_eV": 0.0, "absorption_of_a_small_sphere_in_water_um2_per_um3": {"400 to 700 nm": 20, "700 to 1350 nm": 7.0}, "mean_interband_ε2_from_800_to_2500_nm": 29}, "structure": {"cell": {"a": 4.418, "c": 3.189}, "sites": [["Sc", "1a", 0, 0, 0], ["Mg", "1c", 0.5, 0.5, 0], ["Rh", "2e", 0, 0.5, 0.5]], "relaxed_in": "r²SCAN", "starting_structure": "a calculated one from the Alexandria database"}, "ground_state": {"method": "r²SCAN", "program": "dft", "energy_above_hull_meV_per_atom": 0, "magnetic_order": "none"}, "notes_on_the_results": {"notes": ["The free electrons' plasma energy is 5.60 eV (5.7 across c and 5.5 along c). The mean ε₁ first rises through zero at 3.06 eV, but with an ε₂ of 8.6 that is too damped to count as a plasmon. The lowest zero that is sharp, or has little loss, is the plasmon at 9.51 eV.", "Up to 8 eV, the mean ε₂ of the transitions between bands has local peaks of 53 at 0.7 eV and 15 at 4.2 eV. It is already over 1 at 0.3 eV, the lowest energy that is looked at, so no onset is given. A clear window, in which it stays under 1 just above the plasmon, is looked for only where the plasmon lies under 5 eV.", "At 633 nm, by axis, ε is −4.1 + 19i across c and 6.4 + 16i along c. Depending on the polarisation, it reflects 57% across c and 45% along c, a contrast of 12 points.", "Between 0.5 and 5 eV, a small sphere of it in water absorbs with its most prominent peak at 3.00 eV, where its cross-section for each volume is 33 μm² per μm³ and ε is −1.1 + 8.5i for the polarisation that absorbs most. By 5 eV that cross-section has risen further, to 45. The sphere's plasmon needs ε₁ near −3.5 and a small ε₂.", "From 1.67 eV to 2.39 eV, ε₁ is negative for one polarisation and positive for another, and that is the widest of several such stretches. But to count as hyperbolic it has to be larger in size than ε₂ in both, and no such range is 0.05 eV wide. Within that stretch it comes nearest at 2.08 eV, where ε is −4.2 + 17i across c and 4.8 + 19i along c."]}, "run_times": {"this_property": ["r²SCAN single point with independent-particle optics (4 atoms, 882 k-points, 441-point k-mesh for the optics, 63 bands, k·p interpolation between the k-points): 33 s on 4 vCPUs (AMD EPYC)."]}}